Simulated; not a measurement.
{"formula": "BiCuOSe", "space_group": "P4/nmm", "property": "sound speeds, the Debye temperature, and rough estimates of the thermal conductivity", "method": {"name": "Christoffel's equation for sound, starting from the crystal as relaxed in RPBE", "program": "dft", "run_in": "RPBE", "by_quantity": ["Debye temperature, longitudinal speed of sound, transverse speed of sound: RPBE, from the elastic constants"], "in_general": "The elastic constants, from strained cells in the ground state's own method, give the speeds and the Debye temperature. Cahill's model gives the conductivity of a glass, and Slack's formula a rough one for the crystal, with no scattering calculated and the anharmonicity guessed from Poisson's ratio. In our test on 51 measured crystals, with r²SCAN's elastic constants, Slack's was typically off by a factor of 2.6, either way. The ground state's own program gives the stresses. Our own scripts fit the elastic constants to them, and apply the published formulas."}, "values": {"longitudinal_sound_speed_of_a_polycrystal_in_km/s": 3.45, "shear_sound_speed_of_a_polycrystal_in_km/s": 1.7, "Debye_mean_of_the_sound_speeds_in_km/s": 1.88, "highest_sound_speed_in_any_direction_in_km/s": 3.85, "lowest_sound_speed_in_any_direction_in_km/s": 1.37, "acoustic_impedance_of_a_polycrystal_in_MRayl": 28.6, "Debye_temperature_from_the_elastic_constants_in_K": 212, "least_lattice_thermal_conductivity_at_300_K_by_Cahill's_model_in_W/(m_K)": 0.52, "lattice_thermal_conductivity_at_300_K_by_Slack's_formula_in_W/(m_K)": 1.4}, "structure": {"origin_choice": 2, "cell": {"a": 3.99, "c": 9.242}, "sites": [["Bi", "2c", 0.25, 0.25, 0.3621], ["Cu", "2a", 0.75, 0.25, 0], ["O", "2b", 0.75, 0.25, 0.5], ["Se", "2c", 0.25, 0.25, 0.8277]], "relaxed_in": "RPBE", "starting_structure": "a calculated one from the Materials Project"}, "notes_on_the_results": {"notes": ["Sound, from the elastic constants by the DFT code's RPBE: in a polycrystal 3.45 km/s lengthwise and 1.70 in shear, from a bulk modulus of 66.6 GPa, a shear modulus of 24.1 GPa and a density of 8.29 g/cm³. Its acoustic impedance is 28.6 MRayl.", "The three waves' speeds in km/s are 3.85, 2.06 and 1.37 along a; 3.17, 1.37 and 1.37 along c. Over all directions they range from 1.37 to 3.85.", "Debye temperature: 212 K, from a mean speed of 1.88 km/s, which is over the single crystal's directions and weights the slowest waves most.", "Cahill's model gives 0.52 W/(m K) at 300 K for the conductivity that its lattice would have as a glass, which is roughly the least that it could have.", "Slack's formula gives 1.4 W/(m K) at 300 K, for 8 atoms in the primitive cell and a Grüneisen parameter of 2.04, which is only guessed from Poisson's ratio, 0.34. No scattering of phonons was calculated."]}, "run_times": {"this_calculation": ["RPBE relaxation in a fixed cell for the elastic constants, 5 runs (8 atoms, 2,312 k-points): from 14 s (3 steps) to 73 s (4 steps) on 16 vCPUs, summing to 4.5 min.", "RPBE single point for the elastic constants (8 atoms, 2,312 k-points): 19 s on 4 vCPUs (AMD EPYC).", "Together these used 74 vCPU-minutes."]}}